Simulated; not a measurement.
{"formula": "Rh2Sn3S3", "space_group": "R-3", "property": "electric field gradients and quadrupole couplings", "method": {"name": "r²SCAN", "program": "dft", "known_error": "In our tests on 74 crystals, 83 quadrupole couplings of various elements lay typically 10% from the measured ones, and within 25% four times in five, though small ones can be far off."}, "notes": ["The gradients are for atoms at rest. Vzz is the tensor's principal value of largest size. A coupling is the size of eQVzz/h, for the isotope's tabulated quadrupole moment Q (Stone, IAEA, INDC(NDS)-0833, 2021). A site's number counts its element's sites in the structure's order.", "Spin–orbit coupling is left out, which can move the gradients at and beside Sn. In our tests it moved some heavy elements' by next to nothing, and Bi's in Bi₂Se₃ by over half."], "structure": {"cell": {"a": 12.364, "c": 15.125}, "sites": [["Rh", "6c", 0, 0, 0.2427], ["Rh", "18f", -0.0005, 0.4973, 0.2414], ["Sn", "18f", 0.0157, 0.1774, 0.3394], ["Sn", "18f", 0.0579, 0.6011, 0.6027], ["S", "18f", 0.0191, 0.1824, 0.8337], ["S", "18f", 0.0509, 0.5998, 0.0995]], "relaxed_in": "r²SCAN", "starting_structure": "a calculated one from the Alexandria database"}, "values": {"sites": {"Rh1": {"Vzz_1e21_V_per_m2": -1.89, "asymmetry": 0.0}, "Rh2": {"Vzz_1e21_V_per_m2": 2.37, "asymmetry": 0.71}, "Sn1": {"Vzz_1e21_V_per_m2": -33.8, "asymmetry": 0.61}, "Sn2": {"Vzz_1e21_V_per_m2": -33.6, "asymmetry": 0.59}, "S1": {"Vzz_1e21_V_per_m2": -2.03, "asymmetry": 0.71, "Vzz_axis": "at 40° to its shortest bond (to Rh)", "isotope": "33S", "quadrupole_coupling_size_MHz": 3.4, "highest_NQR_line_MHz": 1.84}, "S2": {"Vzz_1e21_V_per_m2": 2.02, "asymmetry": 0.15, "Vzz_axis": "at 49° to its shortest bond (to Rh)", "isotope": "33S", "quadrupole_coupling_size_MHz": 3.38, "highest_NQR_line_MHz": 1.7}}}, "ground_state": {"method": "r²SCAN", "program": "dft", "energy_above_hull_meV_per_atom": 0, "magnetic_order": "none"}, "notes_on_the_results": {"notes": ["By Löwdin's projections, S1's p orbital along the axis of Vzz holds 1.55 electrons, and the two across it 1.50 each on average; S2's p orbital along the axis of Vzz holds 1.46 electrons, and the two across it 1.54 each on average. These counts move charge from anions to cations, so they compare only between sites with like neighbours, and to about 0.03 electron. In our tests an imbalance of under 0.2 electron followed the gradient poorly.", "The remaining notes are on the crystal's structure and ground state.", "At its size, the gap in r²SCAN is typically 20 to 40% too narrow, by our tests, and can be under half the real one."]}, "run_times": {"this_property": ["r²SCAN single point with electric field gradients (32 atoms, 54 k-points): 16 s on 16 vCPUs (AMD EPYC).", "r²SCAN single point (32 atoms, 54 k-points): 19 s on 16 vCPUs (AMD EPYC).", "Together these used 9.3 vCPU-minutes."]}}